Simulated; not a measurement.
{"formula": "Ti2VIr", "space_group": "P4_2/mmc", "property": "magnetic moments under pressure", "method": {"name": "r²SCAN, from cells of slightly less and more volume with the shape and atoms relaxed, at 0 K", "program": "dft", "known_error": "In our tests of r²SCAN on three strongly magnetic metals, the net moment's fall with pressure was within 12% of the measured one in two of them, but three times too small in YFe₂, and in 29 crystals whose d ln m/d ln V was 1 or more, another meta-GGA found no magnetic order in half, and typically differed by a factor of two in the rest."}, "notes": ["The values leave out spin–orbit coupling."], "caution": "The crystal's structure or ground state is in some doubt; see the notes after the results.", "values": {"log_moment_slope_with_log_volume": 2.14, "hydrostatic_bulk_modulus_GPa": 198}, "structure": {"cell": {"a": 4.962, "c": 4.824}, "sites": [["Ti", "4j", 0.2521, 0, 0], ["V", "2f", 0.5, 0.5, 0.25], ["Ir", "2c", 0, 0.5, 0]], "relaxed_in": "r²SCAN", "starting_structure": "a calculated one from the Open Quantum Materials Database"}, "ground_state": {"method": "r²SCAN", "program": "dft", "energy_above_hull_meV_per_atom": 78, "magnetic_order": "antiferromagnetic", "kind_of_order_is_decided_in_this_method": false}, "notes_on_the_results": {"notes": ["With 2% less and more volume (steps of 0.02 in ln V), and the shape and atoms relaxed, in the same magnetic order, the pressure changes by +4.13 and −3.80 GPa, which is a bulk modulus of 198 GPa. Each 1% of volume changes a by 0.38% and c by 0.24%.", "The integral of the spin density's size, which is 0.20 μB per atom, changes by −4.38% when squeezed and by +4.17% when stretched, so d ln m/d ln V is 2.14.", "The remaining notes are on the crystal's structure and ground state.", "The crystal lies 78 meV per atom above another structure of this formula, one from the Materials Project in space group Fm-3m.", "The magnetic order is undecided, since the lowest states are too close to rank with confidence. DFT often gives a metal weak moments that the real one lacks, so this one's may not be real."]}, "run_times": {"this_property": ["r²SCAN relaxation in a fixed cell, 5 runs (8 atoms, 686 k-points, spin-polarised): from 16 s (3 steps) to 31 s (1 step) on 16 vCPUs, summing to 2.2 min."]}}